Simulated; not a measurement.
{"formula": "K3HgZn2F9", "space_group": "P-3m1", "property": "orbital make-up of the electronic states", "method": {"name": "r²SCAN, with Löwdin's projections of the states", "program": "our DFT code", "known_error": "In our tests on 61 crystals, our DFT code and VASP agreed within 0.05 eV on a centre and 1 point on a share nine times in ten, but another choice of orbitals often changes a share by 10 to 60% of itself, and typically moves a centre by 0.1 eV, or by 0.3 for an early metal's d and 0.7 for a metal's p."}, "notes": ["Our DFT code projects the states on free atoms' orbitals, made orthogonal by Löwdin's method, and our own script averages over energy, so counts and shares are approximate.", "A shell's centre is the mean energy of the middle 80% of its filled states, over all its element's atoms, and its marks are the means around their 10% and 90% points. Its count includes its share of the bonds, so a formally empty shell has one too.", "What a shell has below the lowest energy that is counted, as in the 2s bands of N, O and F, is left out, so its count can be short.", "In our tests against measurement (in arXiv:1505.05245 and arXiv:2007.11150), r²SCAN put the d states of Zn and Cd 1.6 to 3.2 eV too high.", "Energies are from the valence-band top, and states are counted down to −12 eV, or −17 for K 3p, Hg 5d and Zn 3d. A shell may have gaps between its marks, so its centre is a mean and needn't be a level. Weight in a distant band can pull a mark far out, and the centre too.", "The shares of the highest filled and the lowest empty state are means over any states that are degenerate with them. Those within 0.3 eV can differ, since a flatter band nearby can outweigh that state.", "These states are calculated without spin–orbit coupling, which would split Hg 5d.", "The remaining notes are on the crystal's structure and ground state.", "The gap of a halide in r²SCAN is typically 25 to 35% too narrow, by our tests."], "caution": "Some of these results are doubtful; see the notes after them.", "values": {"filled_shells": {"K 3p": {"electrons_per_atom": 6.0, "centre_eV": -11.4, "lower_mark_eV": -11.5, "upper_mark_eV": -11.2}, "Hg 5d": {"electrons_per_atom": 9.9, "centre_eV": -4.31, "lower_mark_eV": -6.0, "upper_mark_eV": -1.5}, "Zn 3d": {"electrons_per_atom": 9.9, "centre_eV": -3.47, "lower_mark_eV": -5.1, "upper_mark_eV": -1.6}, "F 2p": {"electrons_per_atom": 5.8, "centre_eV": -2.9, "lower_mark_eV": -5.2, "upper_mark_eV": -1.6}}, "shares_within_0.3_eV_of_the_valence_band_top_percent": {"F 2p": 59, "Zn 3d": 24, "Hg 5d": 16, "the rest": 1}, "shares_within_0.3_eV_of_the_conduction_band_bottom_percent": {"F 2p": 9, "the rest": 91}, "shares_of_the_highest_filled_state_percent": {"F 2p": 60, "Zn 3d": 25, "Hg 5d": 15}, "shares_of_the_lowest_empty_state_percent": {"F 2p": 6, "the rest": 94}}, "structure": {"cell": {"a": 5.889, "c": 7.385}, "sites": [["K", "1a", 0, 0, 0], ["K", "2d", "1/3", "2/3", 0.321], ["Hg", "1b", 0, 0, 0.5], ["Zn", "2d", "1/3", "2/3", 0.8486], ["F", "3e", 0.5, 0, 0], ["F", "6i", 0.1749, 0.8251, 0.6886]], "relaxed_in": "r²SCAN", "starting_structure": "a calculated one from the Alexandria database"}, "ground_state": {"method": "r²SCAN", "program": "our DFT code", "energy_above_hull_meV_per_atom": 21, "magnetic_order": "none"}, "notes_on_the_results": {"notes": ["The highest energy at which K 3p holds most of the states is −11.17 eV, and the next band begins 4.85 eV above that.", "The rest of the states lies in shells that aren't named, such as most elements' outer s, or in no orbital, as between the atoms. At the conduction-band bottom it is so large that the named shells are a poor description. Most metals' empty p shells aren't projected on, so their neighbours' counts and shares take in part of that weight."]}, "run_times": {"this_property": ["Our DFT code, r²SCAN single point with density of states (15 atoms, 100 k-points, 968-point k-mesh for the density of states): 19 s on 16 vCPUs (Intel Xeon)."]}}